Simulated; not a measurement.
{"film": "TiSi2", "face": "C49-TiSi₂(021)", "precursor": "Ti(N(CH3)2)4", "co_reactants": ["SiH4"], "about": "A calculated cycle of thermal atomic layer deposition (ALD), in growth on one face of the film itself, so it says nothing of nucleation on another material. Its values are calculated, and use a measurement only where they say so. The precursor and the process may never have been tried, and volatility wasn't calculated. * marks an adsorbed species, (g) a gas and (s) a solid. Formulas show which atoms are joined, and no multiple bonds.", "caveat": "In rev-vdW-DF2's tests of this slab with Cl, CO and an adatom, a finer k-mesh than the energies' moved an energy of adsorption by up to 0.010 eV (0.7%), a wider cell (where the site was the same) by 0.01 eV (0.8%), and more held layers by 0.04 eV (3.3%), where the percentages are of those energies' mean size. By rev-vdW-DF2's static energies this ending would take up more Si even at the film's Si-poor limit, so a lone fragment here binds to a face that would probably be partly covered. The solid TiSi2 of a cycle's reactions is the usual form, against which this one's static energy is -0.015 eV an atom in rev-vdW-DF2. The film is taken to be this form of the crystal, though it may grow in another, or be amorphous.", "series": ["Thermal ALD on C49-TiSi₂(021) with SiH4, in which the metal's precursor changes", "Thermal ALD on C49-TiSi₂(021) from Ti(N(CH3)2)4, in which the co-reactant changes", "Thermal ALD from Ti(N(CH3)2)4 and SiH4, in which the film or its face changes"], "conditions": "Ti(N(CH3)2)4 at 10 Pa for 2 s, then SiH4 at 100 Pa for 10 s, each followed by 5 s in vacuum.", "method": {"slab": "The slab was cut from the crystal at rev-vdW-DF2's lattice (a = 3.537, b = 13.585, c = 3.572 Å), and is 8.6 Å thick, with its lowest 56% of atoms held and Si outermost. In rev-vdW-DF2 it had the lowest surface energy, by only 0.1%, of 34 endings of 9 low-index faces that aren't polar, each in its smallest cell, at chemical potentials midway between those of the film's equilibria with its two neighbouring solids.", "dft": "Plane-wave PAW DFT in our DFT code. Each adsorbed fragment and each step was calculated alone on a slab about 11 to 14 Å wide. Learned potentials proposed poses and paths, and rev-vdW-DF2 gave the structures and the adsorbates' harmonic vibrations. r²SCAN+rVV10, optB88-vdW and RPBE are single points on those. optB88-vdW is close kin to rev-vdW-DF2, so their agreement shows little. RPBE has no dispersion, and can leave a molecule unbound on those structures, which acts as a false barrier to its landing, so its kinetics means little for bulky precursors.", "network": "The steps were listed by rule: the loss of each ligand, the scissions of small fragments, chosen transfers of H and of ligands, and the ways to volatile products. A step outside that list may be faster. A metal complex or silane that any of our cycles doses is taken only in the pose in which it lands, even where a step makes it on the face. Some have a form that is lower by 0.2 to about 2 eV, so such a step can be far too slow. A larger ligand breaks down only by the one or two routes that a rough search with the learned potential PET-MAD found easiest, and takes H in one order. That choice matters: for one Ru precursor, adding other cycles' carbon fragments cut the growth 7 to 600 times, and the precursor's own deposition thousands of times.", "rates": "Harmonic transition-state theory, on the adsorbates' own modes less a saddle's lowest, with those under 50 cm⁻¹ raised to that, and ideal gases with their full entropy. There's no tunnelling, and equivalent paths count once. Diffusion and a molecule's landing in its adsorbed state are assumed to have no barrier. An atom joins or leaves a solid, with no barrier, as a bare adatom. On a flat face a lone one usually lies well above the solid, so the last ligand may leave more easily at a real step or island. A metal atom can also do so with one of the face's O, as at a kink, and in a further run with one halogen. Either can give etching, which may or may not be real. Where DFT's layers of a compound film's own elements, or of Al or Zn, gather into islands, atoms also pass straight between those and the solids, which can speed etching as well as growth, though a step's values are a lone adatom's. Other atoms first have to leave theirs.", "simulation": "Our own mean-field rate equations, with 15 sites a nm² and nothing fitted to measurements, ran from the clean face for up to 100 cycles. Residues can go on building up for thousands, so even a growth that isn't marked as still changing may later fall, or stop. By-products never return, one with a metal, Si or B but no C or H leaves no faster than its vapour pressure in that functional allows (where it isn't also a reactant, and the calculated solids and 100 Pa of O2 can make it up; RPBE's is often many powers of ten above the others', and can give false etching), and the face keeps its structure. In a cycle, residues stay on top and block the face, and a solid that their chemical potentials favour is only noted. The precursor was also run by itself, on the steps that all its cycles on this face share, and once more with its metal's carbides, nitrides, oxides and phosphides free to grow and one atomic layer of the film within reach. Any carbon of its own can also become graphite, with no barrier, in a third such run, and in no other. In those three its own O, and its N except on a nitride, are crowded as its other fragments are. No other solid has a surface of its own, so the model can miss the growth of an oxide that ends a real window. The cycles ended sooner only where they repeated exactly, or were very slow to integrate. Any others are marked as still changing if their deposit varied by over 5% plus 0.005 atoms a nm² in the last 30, unless they swing. A swing's mean can depend on the time steps. The metal and each calculated compound of the film's two elements can grow, with no barrier to nucleation or to mixing, though a bare metal atom reaches a compound only through its pure solid, and one atomic layer of the earlier film can react in each cycle, or in the whole of a reactant's run by itself. Many windows rest on that depth. Si or B that nothing takes up stays adsorbed, so its dose limits itself by assumption. Bare foreign adatoms that are under 1e-20 a site name no solid, unless the face also holds islands of them, or bare carbon chains.", "crowding": "A fragment's binding weakens as in DFT's layers of it, or of one with the same two or more atoms other than H, and steeply beyond the densest, which a small cell can make too sharp for a large ligand. Any other, and NH3, is raised by the layer's spreading pressure times its van der Waals footprint, and if it's volatile by at most its binding. Any attraction in DFT's layers is left out, unless single atoms gather into islands. A gas with a calculated vapour pressure counts as volatile above 1e-4 Pa, a sharp switch that can itself start or stop the growth. Only this cycle's own layers lend their curves, so another cycle on this face may crowd the same fragment differently. A molecule that may lie on top of the layer takes almost no room, so one that evaporates slowly can pile up past a layer. A metal complex's saddle is raised as its reactants are, and any other by the mean of its two sides. There are no hydrogen bonds between unlike species, so NH3 and H2O are hindered too much. In 5678 of our rev-vdW-DF2 calculations of a fragment or a saddle in a layer of another, made after this rule was chosen, the mean rise was 0.52 eV, and 0.80 eV by this rule, whose mean error was 0.50 eV (77% of the rises' mean size). 40% of those layers were of O, CO, Cl or F, and 75% on pure metals. A full layer can jam, since a step's products need their whole size in it, which can give a false lack of growth. Growth can be very sensitive to those sizes: making one residue 7% smaller cut one cycle's a hundredfold, and giving fragments that differ only in H their own sizes, in place of one, moved some onsets by over 200 K, in several functionals alike. The model also assumes that H crowds only H, that bare metal atoms crowd only each other, that a co-reactant's own O, N, halogen, Si, B, Al or Zn species crowd only each other (but for O beside a halide or oxide precursor), and that all the rest crowd each other. In DFT's layers those groups do crowd each other. The assumption stands in for a real layer's defects and for reactions on top of it, so the groups' amounts can add up to more than a real face holds. One further run has a single group. Where a layer was calculated in two cells, and its lone fragment binds more strongly in the wider one than in the narrower, that gain is left out, as is any smaller repulsion."}, "checks_against_measurements": ["This model missed our pass mark against published processes (70% of each outcome right, and temperatures within 50 K, better than guessing their median and 75% in order). So did an earlier version, whose cases guided its changes. It ran at its own doses, on flat faces, and is fitted to no case, but wasn't built blind to any. Growth counted, self-limited or not, at any temperature that the paper tried, unless one foreign solid stayed favoured. The figures are rev-vdW-DF2's. Its new cases are too few for a pass. Of 6 processes that grew the metal, it grew it in 3, but all of those are just old cases with one more dose. In 6 that grew an oxide or a nitride, it grew no metal, but nothing else either. For 7 precursors, its temperatures of decomposition were a mean 219 K from the published ones (42% of the absolute temperature; +162 K with its sign), or 120 K (23%; +40 K) if their carbon can become graphite, against 85 K for guessing their median. Many of the published ones are only upper bounds, and one is disputed. On the old cases, which are no test of the changes, it grew the metal in 19 of the 24 that did (RPBE in 4, and rev-vdW-DF2 in 2 if every adsorbate crowds every other), and wrongly in 3 of the 11 that didn't. It was off by 78 K (16%; +58 K) in 18 lowest reported temperatures of growth, against 47 K for guessing, and by 267 K (50%; +255 K) in 8 of decomposition, or 126 K (24%; +37 K) with graphite, against 86 K. Temperatures outside 50 to 650 °C count as those ends, and without graphite 9 of the 15 precursors didn't decompose below 650 °C. Most of the processes that grew the metal burn the ligands of Ru, Rh or Ir, and none confirms the model's growth from a chloride, or of a silicide or an aluminide.", "The model also missed our pass mark on published processes for Co, Cu, Ni, Pt, W and four nitrides, with no silicide or aluminide among them. They were listed beforehand, but the model was then changed after runs on closely related cycles, and a few weren't calculated. In rev-vdW-DF2 it grew the metal in 13 of 15 that did (7 if every adsorbate crowds every other, and 4 in RPBE), though two of those were only a Cu precursor's own decomposition. The count stayed at 13 until more of nitrogen's steps were added, which made it 14, but that came after these results had been seen, so the gain is no test. It grew the metal in just 2 of 12 more that had been set aside as poorer tests. It grew a conducting nitride in 2 of 10 that did, and only from 450 °C. Of 28 that gave an oxide, another nitride or nothing, it wrongly grew the conductor in 11 (4 with that crowding), and nothing in 14. With O₂ or O₃ as the only co-reactant, all 12 processes of Co, Cu, Ni and W really gave oxides, but it gave the metal in 7. It was off by a mean 122 K (23% of the absolute temperature; +89 K with its sign) in 11 lowest reported temperatures of growth, most of all on the nitrides, against 79 K for guessing their median. In 11 temperatures of decomposition, many only bounds and none on Cu or Ni, it was off by 264 K (51%; +264 K), or 135 K (26%; +84 K) with graphite, against 66 K. Those figures count as 650 °C the 2 that didn't grow below that, and the 7 that didn't decompose (1 with graphite).", "Against the tabulated enthalpies of 26 whole reactions of 12 precursors (halides, carbonyls and RuO₄), for each molecule of precursor, the mean absolute error was 1.57 eV (47% of the mean size) in rev-vdW-DF2, 1.59 (47%) in r²SCAN+rVV10, 1.94 (57%) in optB88-vdW and 1.76 (52%) in RPBE. Every one was too far uphill in every method, so the methods' spread doesn't show this error. VASP repeated three of them in all but RPBE, and was a further 0.05 to 0.36 eV uphill (2% to 13% of the error). In rev-vdW-DF2, 93 differences between them of over 0.3 eV (5.1 on average) were 15% off, and 95% had the right sign. So rev-vdW-DF2 missed our pass mark (0.5 eV and 15%). For 3 that burn two precursors' ligands, the mean absolute error was 5.53 eV (8.9% of the mean size) in rev-vdW-DF2, 4.46 (7.1%) in r²SCAN+rVV10, 5.67 (9.1%) in optB88-vdW and 4.88 (7.8%) in RPBE. So rev-vdW-DF2 missed our pass mark (the same).", "Against 15 barriers of small molecules on Ru, Rh, Ir and NiAl, derived from measurements (three are those of functionals that match molecular beams, one of them RPBE), the mean absolute error was 0.41 eV (46% of the mean size) in rev-vdW-DF2, 0.50 (55%) in r²SCAN+rVV10, 0.35 (39%) in optB88-vdW and 0.16 (18%) in RPBE. On average rev-vdW-DF2 put the 7 from the gas 0.56 eV (77%) too low, the 5 splittings on the surface 0.29 eV (31%) too low and the 3 recombinations 0.28 eV (22%) too high. In rev-vdW-DF2, 29 differences between them of over 0.2 eV (0.87 on average) were 58% off, and 86% had the right sign. So rev-vdW-DF2 missed our pass mark (0.2 eV and 25%, with differences under 50% off and 85% right in sign). RPBE met it. Trends between faces are barely tested. No measured case had a halogen, a precursor or a large ligand, or was on Mo or a silicide.", "Against 9 binding energies of H, O and small molecules on Ru, Rh and Ir, derived from measurements, the mean absolute error was 0.33 eV (29% of the mean size) in rev-vdW-DF2, 0.49 (43%) in r²SCAN+rVV10, 0.33 (29%) in optB88-vdW and 0.29 (25%) in RPBE. In rev-vdW-DF2, all of them were too strong. RPBE's error is mostly that of NH₃ and two alkanes, which it binds too weakly or not at all. In rev-vdW-DF2, 7 differences between them of over 0.2 eV (0.61 on average) were 25% off, and 100% had the right sign. So rev-vdW-DF2 missed our pass mark (0.2 eV and 25%, with differences under 50% off and 85% right in sign). Trends between faces are barely tested. No measured case had a halogen, a precursor or a large ligand, or was on Mo or a compound."], "this_network": {"fragments": 56, "steps": {"with a saddle": 89, "with no saddle on their lowest proposed path": 1}, "layers": 16}, "how_steps_are_given": "Each functional's list is the reaction energy and the barrier (electronic, in eV), and log10 of the rate constant per second at 200, 300 and 400 °C. All are for the bare face, and count from reactants that lie apart, so crowding changes them. A rate is the constant times each reactant's coverage, and a landing's is for one site at its dose's pressure. The bonds and the prefactor are rev-vdW-DF2's, and the prefactor goes with the electronic barrier at 300 °C. The lists of fastest steps rank only scissions, chosen transfers and desorption, and not additions or most other reverse steps, which may be faster.", "cycle": {"simulation": "rev-vdW-DF2's at 400 °C", "outcome": "no growth of TiSi2, with solid SiC favoured", "route": "A closed route for one unit of film, which doesn't run at any useful rate. It's pieced together from the commonest steps in any of that simulation's cycles, with a preference for taking up a co-reactant and for ordinary by-products.", "net": {"reaction": "Ti(N(CH3)2)4(g) + 2 SiH4(g) → TiSi2(s) + 4 CH3NCH2(g) + 6 H2(g)", "electronic energy, and free energy at 200, 300 and 400 °C with each gas at 1 bar, in eV": {"rev-vdW-DF2": [4.54, -0.55, -1.44, -2.35], "r²SCAN+rVV10": [5.25, 0.16, -0.73, -1.64], "optB88-vdW": [5.04, -0.04, -0.94, -1.85], "RPBE": [3.98, -1.11, -2.0, -2.91]}, "agreement": "The functionals agree on the sign at 300 °C, where they differ by up to 1.27 eV, or 99% of its mean size.", "by_other_methods": {"about": "Enthalpy at 298 K, partly from measurement. The gases and the solid's free atoms are in each method, in Gaussians, with rev-vdW-DF2's vibrations. The atoms condense by their elements' measured enthalpies of sublimation (CRC Handbook, 2000), and a compound forms from its elements in rev-vdW-DF2. It has no spin–orbit coupling, whose lowering of a heavy atom would put deposition further downhill. No rate or simulation uses it. Against the tabulated enthalpies of 12 reductions of gaseous halides and oxides by H₂, the mean absolute error was 0.46 eV (20% of the mean size) in ωB97M-V, 0.55 (23%) in ωB97M(2) and 0.35 (15%) in CCSD(T). So ωB97M-V missed our pass mark (0.5 eV and 15%). On the 26 reactions by which the slabs' methods were checked, the mean absolute error was 0.72 eV (21% of the mean size) in ωB97M-V, 0.85 (25%) in ωB97M(2) and 0.32 (9.4%) in CCSD(T). On the 3 that burn ligands, the mean absolute error was 1.68 eV (2.7% of the mean size) in ωB97M-V, 1.68 (2.7%) in ωB97M(2) and 0.32 (2.1%) in CCSD(T) (on the 1 that gave a value). No scored case had Rh or Ir.", "enthalpy_at_25_°C_eV": {"CCSD(T)": 3.7, "ωB97M-V": 3.35, "ωB97M(2)": 3.72}}}, "doses": [{"dose": "Ti(N(CH3)2)4", "sum": "Ti(N(CH3)2)4(g) + 2 Si* → TiSi2(s) + 4 CH3NCH2(g) + 2 H2(g)", "steps": [{"step": "Ti(N(CH3)2)4(g) → Ti(N(CH3)2)4*", "rev-vdW-DF2": [-1.76, 0.0, 3.7, 3.7, 3.7], "r²SCAN+rVV10": [-2.06, 0.0, 3.7, 3.7, 3.7], "optB88-vdW": [-1.8, 0.0, 3.7, 3.7, 3.7], "RPBE": [0.77, 0.77, -16.4, -14.7, -13.4]}, {"step": "Ti(N(CH3)2)4* → Ti(N(CH3)2)3* + N(CH3)2*", "rev-vdW-DF2": [-1.18, 0.37, 9.0, 9.7, 10.2], "r²SCAN+rVV10": [-1.23, 0.41, 8.5, 9.3, 9.8], "optB88-vdW": [-1.07, 0.35, 9.2, 9.9, 10.3], "RPBE": [-1.08, 0.25, 10.2, 10.7, 11.1], "bonds_at_the_saddle": "Ti–N 3.26 Å", "log10_prefactor": 12.9}, {"step": "Ti(N(CH3)2)3* → Ti(N(CH3)2)2* + N(CH3)2*", "rev-vdW-DF2": [-0.64, 0.15, 11.2, 11.5, 11.7], "r²SCAN+rVV10": [-0.63, 0.2, 10.7, 11.1, 11.3], "optB88-vdW": [-0.58, 0.14, 11.3, 11.6, 11.8], "RPBE": [-0.59, 0.08, 11.9, 12.1, 12.2], "bonds_at_the_saddle": "Ti–N 2.74 Å", "log10_prefactor": 12.8}, {"step": "Ti(N(CH3)2)2* → Ti(N(CH3)2)* + N(CH3)2*", "rev-vdW-DF2": [-0.3, 0.35, 9.6, 10.2, 10.7], "r²SCAN+rVV10": [-0.3, 0.38, 9.3, 10.0, 10.5], "optB88-vdW": [-0.27, 0.34, 9.7, 10.3, 10.8], "RPBE": [-0.38, 0.04, 12.9, 12.9, 13.0], "bonds_at_the_saddle": "Ti–N 2.90 Å", "log10_prefactor": 13.3}, {"step": "Ti(N(CH3)2)* → Ti(CH3NCH2)* + H*", "rev-vdW-DF2": [0.18, 0.99, 3.2, 4.8, 5.9], "r²SCAN+rVV10": [0.11, 1.05, 2.6, 4.3, 5.5], "optB88-vdW": [0.24, 1.05, 2.6, 4.3, 5.5], "RPBE": [0.33, 1.19, 1.1, 3.1, 4.5], "bonds_at_the_saddle": "C–H 1.79 Å", "log10_prefactor": 13.5}, {"step": "Ti(CH3NCH2)* → Ti* + CH3NCH2*", "rev-vdW-DF2": [0.4, 1.19, -0.5, 1.7, 3.2], "r²SCAN+rVV10": [0.37, 1.26, -1.2, 1.1, 2.8], "optB88-vdW": [0.44, 1.19, -0.5, 1.7, 3.2], "RPBE": [0.78, 1.58, -4.7, -1.7, 0.3], "bonds_at_the_saddle": "Ti–N 2.53 Å", "log10_prefactor": 12.2}, {"step": "N(CH3)2* → CH3NCH2* + H*", "times": "3", "rev-vdW-DF2": [0.35, 1.37, -0.1, 2.2, 3.8], "r²SCAN+rVV10": [0.28, 1.45, -0.9, 1.5, 3.2], "optB88-vdW": [0.37, 1.43, -0.6, 1.8, 3.4], "RPBE": [0.43, 1.5, -1.4, 1.1, 2.9], "bonds_at_the_saddle": "C–H 1.55 Å", "log10_prefactor": 14.3}, {"step": "CH3NCH2* → CH3NCH2(g)", "times": "4", "rev-vdW-DF2": [1.69, 1.69, 0.9, 3.8, 5.9], "r²SCAN+rVV10": [1.88, 1.88, -1.1, 2.2, 4.5], "optB88-vdW": [1.67, 1.67, 1.1, 4.0, 6.1], "RPBE": [0.7, 0.7, 11.4, 12.5, 13.1], "log10_prefactor": 18.7}, {"step": "2 H* → H2*", "times": "2", "note": "Its top is the highest of several saddles.", "rev-vdW-DF2": [0.77, 0.95, 3.6, 5.5, 6.8], "r²SCAN+rVV10": [0.99, 1.16, 1.5, 3.7, 5.3], "optB88-vdW": [0.72, 0.92, 4.0, 5.9, 7.1], "RPBE": [0.57, 0.84, 4.9, 6.5, 7.7], "bonds_at_the_saddle": "H–H 0.77 Å", "log10_prefactor": 13.9}, {"step": "H2* → H2(g)", "times": "2", "rev-vdW-DF2": [0.05, 0.05, 11.1, 11.0, 11.0], "r²SCAN+rVV10": [0.04, 0.04, 11.2, 11.1, 11.0], "optB88-vdW": [0.06, 0.06, 11.0, 10.9, 10.9], "RPBE": [-0.01, 0.0, 11.7, 11.5, 11.4], "log10_prefactor": 11.5}, {"step": "Ti* → Ti(s)", "reaction_energy_eV": {"rev-vdW-DF2": 0.47, "r²SCAN+rVV10": 0.6, "optB88-vdW": 0.43, "RPBE": 0.49}}, {"step": "1/2 Ti(s) + Si* → 1/2 TiSi2(s)", "times": "2", "reaction_energy_eV": {"rev-vdW-DF2": -0.81, "r²SCAN+rVV10": -0.82, "optB88-vdW": -0.71, "RPBE": -0.78}}]}, {"dose": "SiH4", "sum": "2 SiH4(g) → 4 H2(g) + 2 Si*", "steps": [{"step": "SiH4(g) → SiH4*", "times": "2", "rev-vdW-DF2": [-0.22, 0.0, 5.0, 4.8, 4.7], "r²SCAN+rVV10": [-0.21, 0.0, 4.9, 4.8, 4.7], "optB88-vdW": [-0.21, 0.0, 4.9, 4.7, 4.6], "RPBE": [0.32, 0.32, -0.7, 0.1, 0.7]}, {"step": "SiH4* → SiH3* + H*", "times": "2", "rev-vdW-DF2": [-1.15, 0.08, 12.1, 12.1, 12.1], "r²SCAN+rVV10": [-1.35, 0.06, 12.3, 12.3, 12.3], "optB88-vdW": [-1.08, 0.15, 11.4, 11.5, 11.6], "RPBE": [-1.04, 0.13, 11.5, 11.7, 11.8], "bonds_at_the_saddle": "Si–H 1.80 Å", "log10_prefactor": 12.8}, {"step": "SiH3* → SiH2* + H*", "times": "2", "rev-vdW-DF2": [-0.03, 0.55, 7.9, 8.8, 9.4], "r²SCAN+rVV10": [-0.17, 0.63, 7.0, 8.1, 8.9], "optB88-vdW": [0.05, 0.58, 7.6, 8.6, 9.2], "RPBE": [0.04, 0.59, 7.4, 8.4, 9.1], "bonds_at_the_saddle": "Si–H 2.31 Å", "log10_prefactor": 13.6}, {"step": "SiH2* → SiH* + H*", "times": "2", "rev-vdW-DF2": [-0.49, 0.2, 11.7, 12.0, 12.3], "r²SCAN+rVV10": [-0.51, 0.33, 10.4, 10.9, 11.3], "optB88-vdW": [-0.42, 0.29, 10.8, 11.3, 11.6], "RPBE": [-0.53, 0.17, 12.0, 12.3, 12.5], "bonds_at_the_saddle": "Si–H 2.15 Å", "log10_prefactor": 13.8}, {"step": "SiH* → Si* + H*", "times": "2", "rev-vdW-DF2": [0.02, 0.42, 8.8, 9.5, 10.0], "r²SCAN+rVV10": [-0.03, 0.46, 8.4, 9.2, 9.7], "optB88-vdW": [-0.03, 0.39, 9.2, 9.8, 10.2], "RPBE": [0.08, 0.49, 8.1, 8.9, 9.5], "bonds_at_the_saddle": "Si–H 2.14 Å", "log10_prefactor": 13.2}, {"step": "2 H* → H2*", "times": "4", "values": "as above"}, {"step": "H2* → H2(g)", "times": "4", "values": "as above"}]}]}, "competing_reactions": {"fastest_steps_of_each_reactant_and_ligand": {"Ti(N(CH3)2)4*": [{"step": "Ti(N(CH3)2)4* → Ti(N(CH3)2)3* + N(CH3)2*", "values": "as above"}, {"step": "Ti(N(CH3)2)4* → Ti(N(CH3)2)4(g)", "rev-vdW-DF2": [1.76, 1.76, 6.2, 9.2, 11.3], "r²SCAN+rVV10": [2.06, 2.06, 3.0, 6.6, 9.0], "optB88-vdW": [1.8, 1.8, 5.8, 8.8, 10.9], "RPBE": [-0.77, 0.0, 13.0, 13.1, 13.1], "log10_prefactor": 24.7}, {"step": "Ti(N(CH3)2)4* → Ti(CH3NCH2)(N(CH3)2)3* + H*", "rev-vdW-DF2": [-0.66, 1.01, 4.1, 5.7, 6.8], "r²SCAN+rVV10": [-0.81, 1.1, 3.0, 4.8, 6.1], "optB88-vdW": [-0.6, 1.06, 3.5, 5.2, 6.4], "RPBE": [-0.4, 1.12, 2.9, 4.7, 6.0], "bonds_at_the_saddle": "C–H 1.75 Å", "log10_prefactor": 14.5}], "SiH4*": [{"step": "SiH4* → SiH4(g)", "rev-vdW-DF2": [0.22, 0.22, 13.0, 13.1, 13.1], "r²SCAN+rVV10": [0.21, 0.21, 13.0, 13.1, 13.1], "optB88-vdW": [0.21, 0.21, 13.0, 13.1, 13.1], "RPBE": [-0.32, 0.0, 13.0, 13.1, 13.1], "log10_prefactor": 15.0}, {"step": "SiH4* → SiH3* + H*", "values": "as above"}], "N(CH3)2*": [{"step": "N(CH3)2* → CH3NCH2* + H*", "values": "as above"}]}, "the_precursor_alone": {"about": "One dose and purge of the precursor on the clean face at 400 °C, in rev-vdW-DF2's simulation.", "gases_given_off_less_taken_up_per_nm2": {"H2(g)": 3.7, "Ti(N(CH3)2)4(g)": -0.31, "CH3NCH2(g)": 0.014}, "left_on_each_nm2": {"Si*": 3.8, "C*": 2.5, "N*": 1.2}, "one_of_its_routes": "TiSi2(s) + Ti(N(CH3)2)4(g) → 2 TiSi(s) + 12 H2(g) + 8 C* + 4 N*", "steps": [{"step": "Ti(N(CH3)2)4(g) → Ti(N(CH3)2)4*", "values": "as above"}, {"step": "Ti(N(CH3)2)4* → Ti(N(CH3)2)3* + N(CH3)2*", "values": "as above"}, {"step": "Ti(N(CH3)2)3* → Ti(N(CH3)2)2* + N(CH3)2*", "values": "as above"}, {"step": "Ti(N(CH3)2)2* → Ti(N(CH3)2)* + N(CH3)2*", "values": "as above"}, {"step": "Ti(N(CH3)2)* → Ti(CH3NCH2)* + H*", "values": "as above"}, {"step": "Ti(CH3NCH2)* → Ti* + CH3NCH2*", "values": "as above"}, {"step": "N(CH3)2* → CH3NCH2* + H*", "times": "3", "values": "as above"}, {"step": "CH3NCH2* → CH3NCH* + H*", "times": "4", "rev-vdW-DF2": [-0.12, 0.59, 8.3, 9.2, 9.8], "r²SCAN+rVV10": [-0.13, 0.67, 7.5, 8.5, 9.2], "optB88-vdW": [-0.13, 0.66, 7.6, 8.5, 9.2], "RPBE": [-0.18, 0.76, 6.5, 7.6, 8.5], "bonds_at_the_saddle": "C–H 1.59 Å", "log10_prefactor": 14.3}, {"step": "CH3NCH* → CH3N* + CH*", "times": "4", "rev-vdW-DF2": [-1.06, 0.67, 6.3, 7.4, 8.2], "r²SCAN+rVV10": [-1.17, 0.75, 5.4, 6.7, 7.6], "optB88-vdW": [-1.07, 0.67, 6.2, 7.3, 8.2], "RPBE": [-0.83, 0.91, 3.7, 5.3, 6.4], "bonds_at_the_saddle": "C–N 2.02 Å", "log10_prefactor": 13.3}, {"step": "CH3N* → CH2N* + H*", "times": "4", "rev-vdW-DF2": [0.24, 0.92, 4.4, 5.8, 6.9], "r²SCAN+rVV10": [0.19, 0.95, 4.0, 5.5, 6.6], "optB88-vdW": [0.31, 0.99, 3.7, 5.2, 6.3], "RPBE": [0.41, 1.07, 2.8, 4.5, 5.7], "bonds_at_the_saddle": "C–H 1.67 Å", "log10_prefactor": 13.9}, {"step": "CH2N* → HCN* + H*", "times": "4", "rev-vdW-DF2": [0.21, 0.83, 5.4, 6.7, 7.7], "r²SCAN+rVV10": [0.2, 0.9, 4.7, 6.2, 7.2], "optB88-vdW": [0.21, 0.86, 5.1, 6.5, 7.4], "RPBE": [0.28, 0.91, 4.6, 6.1, 7.1], "bonds_at_the_saddle": "C–H 1.67 Å", "log10_prefactor": 14.1}, {"step": "HCN* → CH* + N*", "times": "4", "rev-vdW-DF2": [-1.09, 0.76, 5.4, 6.7, 7.7], "r²SCAN+rVV10": [-1.34, 0.71, 5.9, 7.2, 8.1], "optB88-vdW": [-1.13, 0.79, 5.0, 6.4, 7.4], "RPBE": [-1.08, 0.72, 5.8, 7.1, 8.0], "bonds_at_the_saddle": "C–N 1.85 Å", "log10_prefactor": 13.4}, {"step": "CH* → C* + H*", "times": "8", "rev-vdW-DF2": [0.19, 1.5, -1.5, 1.1, 2.9], "r²SCAN+rVV10": [0.19, 1.67, -3.3, -0.5, 1.6], "optB88-vdW": [0.15, 1.51, -1.6, 1.0, 2.8], "RPBE": [0.3, 1.57, -2.3, 0.4, 2.3], "bonds_at_the_saddle": "C–H 1.61 Å", "log10_prefactor": 14.2}, {"step": "2 H* → H2*", "times": "12", "values": "as above"}, {"step": "H2* → H2(g)", "times": "12", "values": "as above"}, {"step": "Ti* → Ti(s)", "values": "as above"}, {"step": "TiSi2(s) → TiSi(s) + Si*", "times": "2", "reaction_energy_eV": {"rev-vdW-DF2": 0.1, "r²SCAN+rVV10": 0.0, "optB88-vdW": -0.03, "RPBE": 0.07}}, {"step": "1/2 Ti(s) + Si* → 1/2 TiSi2(s)", "times": "2", "values": "as above"}]}, "by_thermodynamics": {"about": "Each reactant's most favourable overall reaction by itself or with the film, whatever its rate, among the calculated solids and this network's gases, by rev-vdW-DF2's free energy at 300 °C.", "Ti(N(CH3)2)4": {"reaction": "11/3 TiSi2(s) + Ti(N(CH3)2)4(g) → 22/3 SiC(s) + 2/3 TiC(s) + 4 TiN(s) + 12 H2(g)", "electronic energy, and free energy at 200, 300 and 400 °C with each gas at 1 bar, in eV": {"rev-vdW-DF2": [-8.92, -16.74, -17.83, -18.94], "r²SCAN+rVV10": [-9.59, -17.41, -18.49, -19.6], "optB88-vdW": [-10.24, -18.06, -19.14, -20.25], "RPBE": [-4.33, -12.15, -13.23, -14.34]}, "agreement": "The functionals agree on the sign at 300 °C, where they differ by up to 5.91 eV, or 34% of its mean size."}, "SiH4": {"reaction": "SiH4(g) → Si(s) + 2 H2(g)", "electronic energy, and free energy at 200, 300 and 400 °C with each gas at 1 bar, in eV": {"rev-vdW-DF2": [-0.24, -0.74, -0.84, -0.94], "r²SCAN+rVV10": [-0.18, -0.69, -0.78, -0.88], "optB88-vdW": [-0.2, -0.7, -0.8, -0.9], "RPBE": [0.0, -0.51, -0.6, -0.7]}, "agreement": "The functionals agree on the sign at 300 °C, where they differ by up to 0.24 eV, or 32% of its mean size."}}, "decomposition_in_the_gas": {"method": "Single points in Gaussian bases in our DFT code, on PBE0-D3(BJ) structures, for the single steps that a search with the learned potential OrbMol-v2 found likeliest. Saddles have transition-state theory's rates, and bonds that break without one a ceiling, from rejoining at every collision. The rates are for 10 Pa of the vapour in 100 Pa of N2, and are forward ones alone, so less is lost where the products rejoin. Surfaces, chains and routes of several steps aren't counted, and can be far faster. Against 5 measured rates of silanes' and aluminium alkyls' eliminations at high pressure, the rates were off by a mean factor of 18.1 in ωB97M-V, 19.8 in PBE0-D3(BJ) and 86.0 in r²SCAN-D4. As free-energy barriers, in ωB97M-V, 8 differences between them of over 0.2 eV (0.68 on average) were 29% off, and 100% had the right sign. So ωB97M-V missed our pass mark (tenfold, with differences under 50% off and 85% right in sign). No transition metal's rate was checked, nor the slowing at low pressure. These rates aren't in the simulation.", "Ti(N(CH3)2)4": {"fastest_at_400_°C": "Ti(N(CH3)2)4 → Ti(CH3NCH2)(N(CH3)2)2 + HN(CH3)2", "log10 of the calculated channels' forward rate per second at 200, 300 and 400 °C": {"ωB97M-V": [-4.0, -1.0, 1.2], "PBE0-D3(BJ)": [-3.4, 0.4, 2.3], "r²SCAN-D4": [-4.3, -0.2, 2.1], "ωB97M(2)": [-3.9, -0.7, 1.4], "CCSD(T)": [-4.5, -0.7, 1.4]}}, "SiH4": {"fastest_at_400_°C": "SiH4 → SiH2 + H2", "doubts": ["This molecule is one of the check's. At 837 °C and high pressure, ωB97M-V's rate for single molecules is 7.4 times too slow."], "log10 of the calculated channels' forward rate per second at 200, 300 and 400 °C": {"ωB97M-V": [-13.9, -9.4, -6.3], "PBE0-D3(BJ)": [-14.8, -10.2, -6.9], "r²SCAN-D4": [-15.2, -10.5, -7.2], "ωB97M(2)": [-14.9, -10.2, -7.0], "CCSD(T)": [-14.4, -9.8, -6.7]}}}}, "simulated_growth": {"about": "Simulated every 25 °C. Growth is the metal's atoms a nm² in the last cycle, and counts from 0.15. It's unlimited, as in chemical vapour deposition, if it's over 30 or if a dose of the precursor by itself still deposits over a quarter as much after 200 to 1,900 s of it, on the shared steps, which lack any traps or routes that this cycle's add. That deposit may then still be changing, by tenfold or more. What one reactant deposits otherwise is named at about that share, and etching is a net loss of the metal. Such rates assume an endless supply of gas. Self-limited growth needn't be saturated, since the cycle may clear the residues that stop a reactant by itself. A window is where growth is self-limited, the metal's share of the deposit is within 9 at.% of the film's, the precursor doesn't go on depositing with its residues, and no foreign solid is named. One is named only if it's favoured at the end of every dose (in unlimited growth, of the precursor's), among the elements and the incomplete set of compounds, nearly all binary, that were calculated. The face also has to hold over one atom a nm² of each of its foreign elements, even if only in whole ligands, so a solid may be favoured within a window too. Of several, the one that gains most for each of its atoms is named, though another may be more stable. All four functionals put every checked deposition from a halide, a carbonyl or RuO4 too far uphill, by about half of its enthalpy's mean size, so a lack of growth, or etching, may be false even where they agree.", "doubt": "The precursor's carbon has no sink in the model's main runs, so any that stays shuts the face, and limits the growth by assumption. A lack of deposition by the precursor alone, or a window's upper end, is therefore no sign that it's stable. In the other limit, if its carbon can also become graphite with no barrier, which may be too easy, the precursor alone first goes on depositing at 600 °C in rev-vdW-DF2. Only bare C atoms and chains become graphite, so any other fragments can jam the face, and delay that by over 100 K.", "rev-vdW-DF2": {"outcomes": {"50 to 75 °C": "no growth of TiSi2, with solid Si3N4 favoured", "100 °C": "no growth of TiSi2, with solid C favoured", "125 to 175 °C": "no growth of TiSi2, with solid Si3N4 favoured", "200 to 650 °C": "no growth of TiSi2, with solid SiC favoured"}, "°C": [100, 150, 200, 250, 300, 350, 400], "Ti in a cycle": [0, 0, 0, 0, 0, 0, 0], "Si in a cycle": [0.0056, 0, 0, 0, 0, 0, 0], "Ti from the precursor alone, with no sink for its carbon": [0, 0.018, 0, 0, 0, 0, 0], "Ti from the precursor alone, if its residues can form solids, and its carbon graphite, with no barrier": [0, 0.02, 0.028, 0.0063, 0, 0.0067, 0.021], "still_changing_in_the_last_cycle": "125 °C", "C left in broken ligands by its first dose": [12, 13, 5.8, 4.5, 3.3, 2.5, 2.5], "at_400_°C_where_the_cycles_give_no_growth": {"left_on_each_nm2": {"Si*": 15, "C*": 2.5, "N*": 1.2}, "most_limiting_step": "Ti(N(CH3)2)4* → Ti(N(CH3)2)3* + N(CH3)2*, in the dose and purge of Ti(N(CH3)2)4. Its barrier on the bare face is 0.37 eV. Made ten times faster both ways, it raises the growth a few cycles later from 0.00075 to 0.0023, the most of 21 tried that pile up no residue. Over the last 20 of 200 more cycles the mean growth is 0.002 with that haste, and 0.0007 without."}}, "r²SCAN+rVV10": {"outcomes": {"50 °C": "no growth of TiSi2, with solid TiN favoured", "75 to 500 °C": "no growth of TiSi2, with solid Si3N4 favoured", "525 to 650 °C": "no growth of TiSi2, with solid SiC favoured"}, "°C": [100, 150, 200, 250, 300, 350, 400], "Ti in a cycle": [0, 0.0052, 0, 0, 0, 0, 0], "Si in a cycle": [0, 0.01, 0, 0, 0, 0, 0], "Ti from the precursor alone, with no sink for its carbon": [0, 0.014, 0, 0, 0, 0, 0], "Ti from the precursor alone, if its residues can form solids, and its carbon graphite, with no barrier": [0, 0.014, 0.018, 0.028, 0.028, 0.009, 0.05], "still_changing_in_the_last_cycle": "150 °C", "C left in broken ligands by its first dose": [11, 11, 10, 5.8, 5.3, 4.0, 2.7], "at_400_°C_where_the_cycles_give_no_growth": {"left_on_each_nm2": {"Si*": 15, "C*": 2.5, "N*": 1.2}, "most_limiting_step": "Ti(N(CH3)2)4* → Ti(N(CH3)2)3* + N(CH3)2*, in the dose and purge of Ti(N(CH3)2)4. Its barrier on the bare face is 0.41 eV. Made ten times faster both ways, it raises the growth a few cycles later from 0.00018 to 0.0018, the most of 17 tried that pile up no residue. Over the last 20 of 200 more cycles the mean growth is 0.0015 with that haste, and 0.0003 without."}}, "optB88-vdW": {"outcomes": {"50 to 325 °C": "no growth of TiSi2, with solid Si3N4 favoured", "350 to 650 °C": "no growth of TiSi2, with solid SiC favoured"}, "°C": [100, 150, 200, 250, 300, 350, 400], "Ti in a cycle": [0, 0, 0, 0, 0, 0, 0], "Si in a cycle": [0, 0, 0, 0, 0, 0, 0], "Ti from the precursor alone, with no sink for its carbon": [0, 0.028, 0, 0, 0, 0, 0], "Ti from the precursor alone, if its residues can form solids, and its carbon graphite, with no barrier": [0, 0.03, 0.05, 0.07, 0.021, 0.12, 0.084], "still_changing_in_the_last_cycle": "125 °C", "C left in broken ligands by its first dose": [11, 13, 4.9, 4.9, 3.6, 2.5, 2.5], "at_400_°C_where_the_cycles_give_no_growth": {"left_on_each_nm2": {"Si*": 15, "C*": 2.5, "N*": 1.2}, "most_limiting_step": "Ti(N(CH3)2)4* → Ti(N(CH3)2)3* + N(CH3)2*, in the dose and purge of Ti(N(CH3)2)4. Its barrier on the bare face is 0.35 eV. Made ten times faster both ways, it raises the growth a few cycles later from 0.00078 to 0.0053, the most of 17 tried that pile up no residue. Over the last 20 of 200 more cycles the mean growth is 0.0024 with that haste, and 0.00077 without."}}, "RPBE": {"outcomes": {"50 to 650 °C": "no growth of TiSi2"}, "°C": [100, 150, 200, 250, 300, 350, 400], "Ti in a cycle": [0, 0, 0, 0, 0, 0, 0], "Si in a cycle": [0, 0, 0, 0, 0.017, 0, 0], "Ti from the precursor alone, with no sink for its carbon": [0, 0, 0, 0, 0, 0, 0], "Ti from the precursor alone, if its residues can form solids, and its carbon graphite, with no barrier": [0, 0, 0, 0, 0, 0, 0], "still_changing_in_the_last_cycle": "325 °C", "C left in broken ligands by its first dose": [0, 0, 0, 0, 0, 0, 0], "at_400_°C_where_the_cycles_give_no_growth": {"left_on_each_nm2": {"Si*": 9.9}}}, "rev-vdW-DF2, if every adsorbate crowds every other": {"50 °C": "no growth of TiSi2, with solid TiN favoured", "75 to 125 °C": "no growth of TiSi2, with solid Si3N4 favoured", "150 to 650 °C": "no growth of TiSi2"}}, "one_simulated_cycle": {"about": "Cycle 100 of rev-vdW-DF2's simulation at 400 °C, on each nm². Only the largest amounts are given.", "doses": [{"dose": "Ti(N(CH3)2)4", "gases_given_off_less_taken_up": {}, "left_after_its_purge": {"Si*": 15, "C*": 2.5, "N*": 1.2}, "change_in_solids": {}}, {"dose": "SiH4", "gases_given_off_less_taken_up": {"H2(g)": 0.0052}, "left_after_its_purge": {"Si*": 15, "C*": 2.5, "N*": 1.2}, "change_in_solids": {}}]}, "simulated_window_up_to_400_°C": {"rev-vdW-DF2": "none", "r²SCAN+rVV10": "none", "optB88-vdW": "none", "RPBE": "none", "agreement": "No functional has one.", "rev-vdW-DF2, if every adsorbate crowds every other": "none"}}